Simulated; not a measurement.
{"formula": "Li8N2Te", "space_group": "I4_1md", "property": "quasiparticle band gap", "method": {"name": "G₀W₀ from r²SCAN, without phonons or spin–orbit coupling, but for the values that name the coupling", "program": "dft", "known_error": "In our tests on 16 semiconductors with heavy atoms, none an oxide, G₀W₀ from r²SCAN missed the measured band gap by 0.2 eV on average without spin–orbit coupling, and by 0.13 with it."}, "notes": ["For the gap with spin–orbit coupling, each band edge is moved as the coupling moves it in r²SCAN.", "Excitons absorb light below this gap: by some tens of meV in a covalent semiconductor, by up to several tenths of an eV in an oxide, and by 1 to 4 eV where molecular ions or separate groups, such as NO₂⁻ or VO₄³⁻, hold them.", "The DFT code gives the quasiparticle levels, and our own scripts extrapolate them in plane waves and k-points and interpolate them onto a denser mesh of k-points.", "Coordinates of k are in the reciprocal axes of the conventional cell."], "values": {"band_gap_eV": 3.96, "gap_type": "indirect", "valence_top_at": "Γ", "conduction_bottom_at": "zone-boundary point k = (0.5, 0, 0.5)", "least_direct_gap_eV": 4.07, "least_direct_gap_at": "Γ", "numerical_error_eV": 0.09, "quasiparticle_weight_at_valence_top": 0.75, "quasiparticle_weight_at_conduction_bottom": 0.8, "gap_between_the_same_states_in_r²SCAN_eV": 2.98, "gap_between_the_same_states_with_bare_exchange_eV": 9.8, "band_gap_with_spin_orbit_eV": 3.92, "least_direct_gap_with_spin_orbit_eV": 4.03}, "structure": {"cell": {"a": 7.167, "c": 10.191}, "sites": [["Li", "4a", 0, 0, 0], ["Li", "4a", 0, 0, 0.4178], ["Li", "8b", 0, 0.1542, 0.1845], ["Li", "16c", 0.1861, 0.2456, 0.5476], ["N", "8b", 0, 0.269, 0.3759], ["Te", "4a", 0, 0, 0.7296]], "relaxed_in": "r²SCAN", "starting_structure": "a calculated one from the Materials Project"}, "ground_state": {"method": "r²SCAN", "program": "dft", "energy_above_hull_meV_per_atom": 0, "band_gap_eV": 2.97, "band_gap_with_spin_orbit_eV": 2.93, "magnetic_order": "none"}, "notes_on_the_results": {"notes": ["On 16 k-points, with the screening and the empty bands cut off at 100 eV, G₀W₀'s gap is an unconverged 3.49 eV. Extrapolating the mesh, from 8 and 16 points, changes that by +0.04 eV. Extrapolating the basis, by runs with harder PAW files and cutoffs of up to 260 eV on a coarser mesh, and by a remainder that is fitted to higher cutoffs in small cells, changes it by +0.44 eV. The numerical error is about ±0.09 eV, mostly from the basis."]}, "run_times": {"this_property": ["G₀W₀@r²SCAN quasiparticle energies with their ground state, 5 runs (22 atoms): from 10 s (4 k-points, 644 bands, 100 eV screening cutoff) to 47 s (4 k-points, 1,310 bands, 165 eV screening cutoff) on 4 vCPUs (AMD EPYC), summing to 2.1 min.", "G₀W₀@r²SCAN quasiparticle energies with their ground state (22 atoms, 4 k-points, 2,542 bands, 260 eV screening cutoff): 60 s on 16 vCPUs (AMD EPYC).", "r²SCAN single point with band energies, 2 runs (22 atoms, 75 k-points, bands at 2 k-points): 9 s each on 4 vCPUs (AMD EPYC).", "r²SCAN+SOC single point with band energies (22 atoms, 75 k-points, with a search for the band edges over many further k-points): 27 s on 16 vCPUs (AMD EPYC).", "Together these used 33 vCPU-minutes."]}}